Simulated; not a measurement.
{"formula": "LiNiGa", "space_group": "P6_3/mmc", "property": "orbital make-up of the electronic states", "method": {"name": "r²SCAN, with Löwdin's projections of the states", "program": "our DFT code", "known_error": "In our tests on 61 crystals, our DFT code and VASP agreed within 0.05 eV on a centre and 1 point on a share nine times in ten, but another choice of orbitals often changes a share by 10 to 60% of itself, and typically moves a centre by 0.1 eV, or by 0.3 for an early metal's d and 0.7 for a metal's p."}, "notes": ["Our DFT code projects the states on free atoms' orbitals, made orthogonal by Löwdin's method, and our own script averages over energy, so counts and shares are approximate.", "A shell's centre is the mean energy of the middle 80% of its filled states, over all its element's atoms, and its marks are the means around their 10% and 90% points. Its count includes its share of the bonds, so a formally empty shell has one too.", "Energies are from the Fermi level, and states are counted down to −12 eV, or −17 for Ga 4s and Ga 4p. A shell may have gaps between its marks, so its centre is a mean and needn't be a level. Weight in a distant band can pull a mark far out, and the centre too.", "Densities of states are of both spins, and are converged to about 5%, except beside narrow peaks and in dips. Those at the Fermi level are averaged over about 0.1 eV, so beside a steep edge they take in its tail.", "The rest of the states lies in shells that aren't named, such as most elements' outer s, or in no orbital, as between the atoms. Most metals' empty p shells aren't projected on, so their neighbours' counts and shares take in part of that weight."], "caution": "The crystal's structure or ground state is in some doubt; see the notes after the results.", "values": {"filled_shells": {"Ni 3d": {"electrons_per_atom": 8.9, "centre_eV": -1.81, "lower_mark_eV": -2.9, "upper_mark_eV": -0.9}, "Ga 4s": {"electrons_per_atom": 1.3, "centre_eV": -6.72, "lower_mark_eV": -8.8, "upper_mark_eV": -3.0}, "Ga 4p": {"electrons_per_atom": 2.6, "centre_eV": -2.95, "lower_mark_eV": -6.1, "upper_mark_eV": -0.6}}, "states_at_the_fermi_level_per_eV_per_atom": 0.49, "mean_states_per_eV_per_atom_in_ranges_from_the_fermi_level": {"−1.5 to 0 eV": 0.89, "−0.3 to 0 eV": 0.45, "0 to 0.3 eV": 0.43, "0 to 1.5 eV": 0.29}, "shares_at_the_fermi_level_percent": {"Ni 3d": 44, "Ga 4p": 35, "Ga 4s": 7, "the rest": 14}, "states_at_the_fermi_level_per_eV_per_atom_of_its_element": {"Ni 3d": 0.65, "Ga 4s": 0.11, "Ga 4p": 0.52}}, "structure": {"cell": {"a": 4.195, "c": 4.913}, "sites": [["Li", "2a", 0, 0, 0], ["Ni", "2c", "1/3", "2/3", 0.25], ["Ga", "2d", "1/3", "2/3", 0.75]], "relaxed_in": "r²SCAN", "starting_structure": "a calculated one from the Alexandria database"}, "ground_state": {"method": "r²SCAN", "program": "our DFT code", "energy_above_hull_meV_per_atom": 44, "magnetic_order": "none"}, "notes_on_the_results": {"notes": ["Within 1.5 eV of the Fermi level the density of states, per eV and atom and averaged over about 0.1 eV, is highest (2.74) at the lower end of that range. Within 1.5 eV of the Fermi level it is lowest (0.23) at +1.00 eV.", "The remaining notes are on the crystal's structure and ground state.", "Another structure of this formula, one built by analogy with a form of LiMgNi₂Ga₂, in space group P-3m1, lies 38 meV per atom below the crystal."]}, "run_times": {"this_property": ["Our DFT code, r²SCAN single point with density of states (6 atoms, 700 k-points, 4,536-point k-mesh for the density of states): 12 s on 4 vCPUs (AMD EPYC)."]}}